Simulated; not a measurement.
{"material": "amorphous SiO₂/largely crystalline HfO₂ with an oxide layer of 50% Lu and 50% Sr", "family": "dipole layers between amorphous silica and largely crystalline hafnia", "design": {"dopant": "Sr", "codopant": "Lu", "share": 50}, "added_cations_1e14_per_cm2": {"Lu": 3.63, "Sr": 3.63}, "method": "Learned potentials made this structure. NEP89 quenched the two films, and PET-MAD relaxed them, and then, with every mass set to 25 u, melted the middle of the stack at 5000 K, held it at 3200 K for 4.5 ps, cooled it to 1400 K in 9 ps and then to 100 K, and relaxed it. r²SCAN at 500 eV (PAW, Γ point, dipole correction) then relaxed it for up to 12 steps, towards 0.12 eV/Å. Atoms tagged 0 stayed where the potentials put them, and those tagged 2 moved as one body. The undoped stacks' and crystalline oxides' values were calculated beforehand in the DFT code, with the same PAW files. A threshold shift is the vacuum step of a blank, which is the same stack with a layer of HfO₂, less this stack's.", "check_against_measurements": "This method missed its check: for six elements, differences between mean shifts were 0.32 V off, where 0.25 was allowed and predicting no change gives 0.44. That supports a large change's direction, and not its size. The other quantities are unchecked. No measured shift was compared for Lu. Measured with Sr alone, in other stacks: the most negative of five caps of unknown dose (Kirsch et al., Applied Physics Letters, 2008), whose shifts were 0.25 to 0.6 V in size (Sivasubramani et al., VLSI Symposium 2007).", "limits": "There is no silicon channel, gate metal or fixed charge, and the layer was put at the interface by hand. The potentials have no explicit long-range electrostatics. PET-MAD's energies favour large dipoles more than r²SCAN's do, so it probably exaggerates differences between layers. The slab's free faces can set its gap. The melt's height is fixed by an assumed volume for each oxide, which the added thickness mostly repeats.", "note": "This is one small glass. Its step scatters from glass to glass by 0.6 to 1.2 V, depending on the layer, so only the mean of many is a prediction. A state's shares are as the DFT code divides it among the atoms, and another division would give other shares.", "zero_of_the_shifts": "The blank only adds HfO₂ to HfO₂, which should shift nothing, yet its vacuum step lies 0.26 ± 0.05 V from that of the stack with no layer, for an unknown cause. So the zero of these shifts is unsure by about that much, and those from the blank were mostly more negative than the measured ones.", "threshold_shift_of_all_cells_V": {"mean": -0.801, "standard_error": 0.08, "cells": 128, "mean_from_the_stack_with_no_layer": -0.537}, "r2SCAN": {"vacuum_step_hafnia_less_silica_eV": 0.281, "slab_gap_eV": 3.35, "highest_filled_state_shares": {"O": 0.92, "Si": 0.0, "Hf": 0.02, "Sr": 0.01, "Lu": 0.04}, "lowest_empty_state_shares": {"O": 0.7, "Si": 0.23, "Hf": 0.0, "Sr": 0.03, "Lu": 0.04}, "threshold_shift_V": -1.576, "largest_force_left_eV_per_angstrom": 0.109, "dopants": {"Lu": {"effective_coordination_number": 4.51, "oxygen_bond_angstrom": 2.159, "share_of_its_oxygens_on_Si": 0.37, "share_of_its_oxygens_on_Hf": 0.58}, "Sr": {"effective_coordination_number": 5.17, "oxygen_bond_angstrom": 2.516, "share_of_its_oxygens_on_Si": 0.63, "share_of_its_oxygens_on_Hf": 0.42}}, "Si_O_Si_bridges": 42, "oxygens_on_one_Si": 12, "O_O_bonds": 0}, "structure_from_the_learned_potentials": {"cell_angstrom": [10.5, 10.5, 29.0], "elements": "O O Si O O O O Si O O O Si O O O Si O Si Si O O O O O O O Si O Si Si O O O Si O O Si O Si O Si O O O O Si O O Si O Si O O O O Si O O Si O O Si Si O O Si Si O Si Si O O O O Hf O O O O O O O O O Hf Hf O Hf Hf O O Hf O Hf O O O Hf O Hf Hf O O O O O O Hf Hf O O O Hf Hf O O Hf O Hf O O Hf O O O Hf O O O O Hf Hf O Hf O O O Hf O O O O Hf Hf Sr O O O O Lu O Lu Sr O Lu Lu Sr O O O Sr O", "tags": "100010011000011001001011001001101010111110011001111100111000010011110011221211122212221211122112112121212221221112121211222212211112221121112121111111111111111111", "positions_angstrom": [[6.327, 8.718, 9.839], [10.329, 9.98, 5.424], [3.38, 1.358, 6.128], [6.757, 5.049, 8.321], [0.614, 9.525, 10.052], [6.169, 8.656, 5.624], [4.841, 9.188, 7.806], [1.08, 6.41, 15.777], [5.72, 2.432, 12.692], [3.032, 5.545, 5.199], [8.821, 7.913, 5.5], [7.364, 7.682, 6.168], [7.902, 3.769, 6.352], [8.284, 7.207, 10.188], [2.331, 2.801, 9.695], [0.332, 0.782, 6.243], [10.494, 8.426, 7.533], [3.771, 2.347, 9.114], [10.331, 9.633, 8.622], [9.469, 2.91, 8.348], [9.127, 4.366, 10.457], [4.723, 3.605, 8.948], [4.884, 6.529, 9.178], [4.56, 1.816, 10.486], [10.488, 4.592, 6.644], [1.016, 7.548, 5.234], [9.045, 2.788, 9.948], [3.54, 8.05, 5.862], [9.413, 3.357, 6.788], [2.339, 7.864, 18.05], [2.003, 1.859, 12.112], [0.295, 0.471, 7.846], [10.314, 2.192, 10.827], [10.304, 8.426, 5.902], [7.748, 2.407, 19.182], [1.853, 0.997, 5.807], [0.352, 9.435, 11.684], [0.988, 4.886, 15.369], [2.305, 3.207, 11.261], [7.751, 2.015, 10.415], [0.33, 1.843, 12.349], [9.912, 2.078, 5.92], [6.963, 6.157, 5.864], [5.898, 4.532, 10.858], [0.805, 5.069, 9.134], [3.625, 4.202, 5.965], [1.872, 6.428, 7.365], [10.372, 6.392, 11.431], [7.783, 8.386, 9.208], [3.927, 8.568, 10.465], [5.515, 4.995, 9.329], [10.438, 0.292, 12.499], [3.558, 1.579, 7.734], [3.666, 2.724, 5.276], [3.66, 10.007, 14.912], [4.848, 8.251, 9.22], [1.238, 4.393, 11.533], [4.324, 0.111, 5.66], [2.386, 6.914, 5.881], [5.187, 4.408, 6.333], [7.48, 7.823, 7.767], [8.95, 7.179, 11.689], [4.714, 9.126, 6.205], [2.556, 3.998, 7.189], [9.443, 8.683, 11.974], [0.077, 5.026, 10.567], [5.11, 3.171, 11.453], [2.351, 7.156, 15.0], [6.7, 4.818, 6.71], [1.29, 4.928, 7.601], [7.832, 6.792, 12.746], [8.759, 9.658, 9.081], [6.344, 5.734, 23.736], [1.094, 8.488, 21.976], [4.212, 8.123, 15.23], [1.086, 5.76, 21.784], [8.057, 10.377, 17.79], [2.844, 2.398, 16.518], [4.839, 2.315, 18.933], [4.598, 8.49, 21.964], [4.596, 0.515, 21.779], [6.344, 0.484, 23.732], [1.364, 6.642, 17.426], [2.841, 5.735, 23.73], [9.846, 9.608, 22.273], [8.092, 1.771, 23.369], [9.898, 6.873, 19.608], [8.093, 7.02, 23.366], [2.955, 3.248, 18.342], [4.468, 7.499, 13.301], [2.844, 4.56, 20.109], [4.594, 1.772, 23.363], [4.592, 3.238, 21.974], [4.452, 0.467, 19.661], [7.982, 4.902, 18.084], [9.844, 8.172, 23.801], [8.069, 1.415, 14.102], [8.285, 0.485, 19.641], [6.342, 8.175, 23.788], [4.57, 5.984, 19.668], [4.594, 7.025, 23.358], [4.542, 4.74, 18.033], [6.342, 2.925, 23.797], [6.056, 7.728, 15.902], [1.09, 3.236, 21.973], [9.841, 5.731, 23.736], [8.1, 8.485, 21.976], [8.189, 1.232, 15.992], [9.839, 4.354, 22.266], [9.84, 2.923, 23.794], [6.25, 4.769, 20.097], [1.471, 9.241, 18.026], [7.942, 6.434, 19.418], [2.84, 4.356, 22.266], [9.821, 9.75, 20.194], [2.847, 8.174, 23.787], [1.108, 0.061, 19.565], [9.847, 0.482, 23.745], [9.539, 3.307, 18.546], [9.903, 4.402, 20.195], [2.841, 2.924, 23.793], [2.847, 9.607, 22.262], [8.099, 0.509, 21.788], [4.595, 5.76, 21.781], [10.181, 0.798, 15.842], [1.092, 1.771, 23.365], [2.848, 0.483, 23.73], [4.815, 10.226, 17.854], [2.66, 7.091, 19.472], [6.382, 10.156, 20.052], [6.302, 3.565, 18.274], [6.344, 4.356, 22.268], [8.09, 3.231, 21.973], [1.091, 7.022, 23.365], [10.174, 1.481, 19.055], [9.23, 3.057, 16.585], [8.091, 5.759, 21.784], [0.949, 5.701, 19.614], [6.526, 10.348, 15.872], [2.916, 9.741, 20.205], [1.089, 0.513, 21.784], [6.404, 2.5, 16.573], [6.35, 9.607, 22.262], [6.536, 8.996, 17.467], [3.73, 10.312, 12.287], [2.497, 1.542, 19.283], [3.682, 7.903, 17.199], [5.976, 7.33, 19.305], [10.29, 7.291, 15.368], [4.756, 1.031, 16.189], [7.998, 7.633, 17.82], [0.664, 2.789, 15.639], [0.884, 9.481, 15.164], [1.614, 8.867, 12.464], [7.265, 1.043, 12.323], [6.037, 7.86, 12.04], [8.141, 6.334, 15.792], [6.135, 9.803, 12.445], [3.662, 3.911, 11.788], [0.097, 2.747, 13.596], [2.355, 6.556, 12.622], [1.008, 4.032, 18.207]]}, "structure_after_r2SCAN": {"cell_angstrom": [10.5, 10.5, 29.0], "elements": "O O Si O O O O Si O O O Si O O O Si O Si Si O O O O O O O Si O Si Si O O O Si O O Si O Si O Si O O O O Si O O Si O Si O O O O Si O O Si O O Si Si O O Si Si O Si Si O O O O Hf O O O O O O O O O Hf Hf O Hf Hf O O Hf O Hf O O O Hf O Hf Hf O O O O O O Hf Hf O O O Hf Hf O O Hf O Hf O O Hf O O O Hf O O O O Hf Hf O Hf O O O Hf O O O O Hf Hf Sr O O O O Lu O Lu Sr O Lu Lu Sr O O O Sr O", "tags": "100010011000011001001011001001101010111110011001111100111000010011110011221211122212221211122112112121212221221112121211222212211112221121112121111111111111111111", "positions_angstrom": [[6.382, 8.613, 9.859], [10.329, 9.98, 5.424], [3.38, 1.358, 6.128], [6.757, 5.049, 8.321], [0.635, 9.495, 10.018], [6.169, 8.656, 5.624], [4.841, 9.188, 7.806], [0.868, 6.613, 15.614], [5.759, 2.538, 12.702], [3.032, 5.545, 5.199], [8.821, 7.913, 5.5], [7.364, 7.682, 6.168], [7.902, 3.769, 6.352], [8.468, 7.147, 10.036], [2.328, 2.826, 9.642], [0.332, 0.782, 6.243], [10.494, 8.426, 7.533], [3.778, 2.349, 9.117], [10.331, 9.633, 8.622], [9.469, 2.91, 8.348], [9.109, 4.231, 10.489], [4.723, 3.605, 8.948], [4.863, 6.521, 9.084], [4.542, 1.84, 10.511], [10.488, 4.592, 6.644], [1.016, 7.548, 5.234], [8.976, 2.693, 9.916], [3.54, 8.05, 5.862], [9.413, 3.357, 6.788], [2.16, 7.992, 17.875], [1.965, 1.809, 11.983], [0.295, 0.471, 7.846], [10.142, 1.908, 10.79], [10.304, 8.426, 5.902], [7.534, 2.6, 18.744], [1.853, 0.997, 5.807], [0.388, 9.264, 11.638], [1.048, 5.167, 14.952], [2.282, 3.185, 11.221], [7.596, 2.004, 10.247], [0.297, 1.703, 12.278], [9.912, 2.078, 5.92], [6.963, 6.157, 5.864], [5.83, 4.594, 10.858], [0.738, 5.093, 9.119], [3.625, 4.202, 5.965], [1.872, 6.428, 7.365], [10.262, 6.274, 11.531], [7.836, 8.354, 9.2], [3.998, 8.538, 10.458], [5.498, 5.006, 9.312], [10.74, 0.114, 12.57], [3.558, 1.579, 7.734], [3.666, 2.724, 5.276], [3.493, 10.186, 14.711], [4.89, 8.225, 9.199], [1.179, 4.317, 11.473], [4.324, 0.111, 5.66], [2.386, 6.914, 5.881], [5.187, 4.408, 6.333], [7.48, 7.823, 7.767], [8.882, 7.159, 11.625], [4.714, 9.126, 6.205], [2.556, 3.998, 7.189], [9.395, 8.672, 11.891], [0.011, 4.988, 10.564], [5.081, 3.222, 11.47], [2.081, 7.554, 15.011], [6.7, 4.818, 6.71], [1.29, 4.928, 7.601], [7.654, 6.852, 12.581], [8.753, 9.674, 9.065], [6.133, 5.898, 23.32], [0.883, 8.652, 21.56], [4.007, 8.337, 15.204], [0.874, 5.925, 21.369], [8.02, 10.59, 17.42], [2.709, 2.63, 16.132], [4.667, 2.384, 18.311], [4.386, 8.654, 21.548], [4.385, 0.679, 21.363], [6.133, 0.648, 23.316], [1.167, 6.747, 17.26], [2.63, 5.9, 23.314], [9.635, 9.772, 21.858], [7.881, 1.935, 22.953], [9.708, 7.057, 19.307], [7.882, 7.184, 22.95], [2.786, 3.437, 17.974], [4.276, 7.447, 13.403], [2.636, 4.708, 19.685], [4.383, 1.937, 22.947], [4.381, 3.403, 21.558], [4.241, 0.608, 19.227], [7.775, 5.108, 17.717], [9.632, 8.337, 23.385], [8.254, 1.205, 13.768], [8.136, 0.726, 19.27], [6.13, 8.34, 23.372], [4.362, 6.222, 19.244], [4.382, 7.189, 22.942], [4.347, 4.918, 17.634], [6.13, 3.089, 23.382], [5.895, 8.004, 15.719], [0.878, 3.4, 21.557], [9.63, 5.895, 23.32], [7.888, 8.649, 21.56], [8.091, 1.447, 15.681], [9.628, 4.519, 21.85], [9.629, 3.087, 23.378], [6.006, 4.915, 19.69], [1.328, 9.37, 17.649], [7.764, 6.595, 19.121], [2.629, 4.52, 21.85], [9.639, 9.934, 19.783], [2.636, 8.339, 23.371], [0.902, 0.268, 19.17], [9.636, 0.647, 23.329], [9.317, 3.507, 18.124], [9.667, 4.574, 19.776], [2.63, 3.088, 23.377], [2.636, 9.772, 21.846], [7.888, 0.673, 21.372], [4.384, 5.924, 21.365], [10.121, 1.093, 15.83], [0.881, 1.936, 22.949], [2.637, 0.648, 23.314], [4.538, 10.274, 17.449], [2.385, 7.271, 19.33], [6.21, 10.324, 19.544], [6.106, 3.777, 17.847], [6.132, 4.521, 21.852], [7.879, 3.396, 21.558], [0.879, 7.186, 22.949], [9.974, 1.731, 18.783], [9.026, 3.366, 16.141], [7.88, 5.924, 21.368], [0.723, 5.853, 19.256], [6.396, 10.641, 15.621], [2.705, 9.91, 19.786], [0.878, 0.677, 21.368], [6.302, 2.789, 16.11], [6.139, 9.772, 21.847], [6.446, 9.26, 17.244], [3.479, 10.243, 12.209], [2.334, 1.72, 18.907], [3.596, 7.795, 17.186], [5.839, 7.507, 19.072], [10.012, 7.372, 15.238], [4.609, 1.275, 15.905], [7.837, 7.841, 17.553], [0.586, 3.03, 15.444], [0.578, 9.65, 15.085], [1.61, 8.511, 12.276], [7.104, 0.998, 12.155], [5.78, 7.887, 12.077], [7.844, 6.466, 15.534], [5.879, 9.847, 12.403], [3.609, 3.9, 11.812], [0.069, 2.738, 13.418], [2.204, 6.268, 12.904], [0.8, 4.127, 17.744]]}, "run_times": ["melt and quench of 2 cells with the learned potential PET-MAD, 64 runs (162 atoms): 1,963 to 6,374 s each on 4 vCPUs (AMD EPYC, Intel Xeon).", "r²SCAN relaxation, 128 runs (162 atoms): 132 to 959 s each on 16 vCPUs (AMD EPYC, Intel Xeon).", "HSE06 single point, 4 runs (162 atoms): 443 to 1,154 s each on 16 vCPUs (AMD EPYC, Intel Xeon)."]}